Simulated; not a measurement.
{"formula": "Na2TiGeO5", "space_group": "P4/nmm", "property": "Seebeck coefficient against doping and temperature", "of": {"carriers": "holes"}, "method": {"name": "Boltzmann equation at a constant relaxation time, on HSE06's bands with spin–orbit coupling, as our own script fitted them to its levels and r²SCAN's", "program": "The DFT code and BoltzTraP2 26.3.1", "known_error": "In our only tests with gaps over 1 eV in r²SCAN, on three oxides and TiCoSb, whose gaps reach 2.2 eV, it fell short of all 14 measured coefficients, typically by a third."}, "notes": ["BoltzTraP2 interpolated the bands from 84 k-points that symmetry leaves distinct, and misses further points near the edges by about 1 meV.", "Each mass is that of one parabolic band with as many holes and the same conductivity or Seebeck coefficient.", "While one sign of carrier conducts, the coefficient depends on how the relaxation time changes with energy, and not on its length. The second set of values has scattering in proportion to the density of states, which in doped crystals missed measurements by more, nearly always falling short, and sometimes had the wrong sign.", "The highest power factor is sought among the dopings of 10¹⁷ to 10²¹ per cm³ that give the coefficient the carriers' own sign, and leave the Fermi level within 0.5 eV of the gap.", "Doping only moves the Fermi level in the static crystal's bands, which is crude at 10²¹ per cm³. Phonon drag and polarons are left out, and whether the crystal can be so doped or so heated isn't calculated.", "The remaining notes are on the crystal's structure and ground state.", "In a wide-gap oxide of Ti, V, Nb, Ta, Mo or W, the gap in r²SCAN is typically 0 to 15% below the measured edge of absorption, by our tests."], "caution": "Some of these results are doubtful; see the notes after them.", "values": {"net_doping_per_cm3": [1e+18, 1e+19, 1e+20, 1e+21], "seebeck_coefficient_microvolt_per_K": {"300 K": [678, 480, 282, 93], "600 K": [739, 540, 342, 146], "900 K": [770, 571, 373, 174]}, "seebeck_coefficient_with_scattering_by_density_of_states_microvolt_per_K": {"300 K": [653, 456, 262, 82], "600 K": [721, 522, 324, 129], "900 K": [750, 552, 353, 154]}, "seebeck_coefficient_by_axis_microvolt_per_K": {"a": {"300 K": [679, 480, 283, 93], "600 K": [739, 540, 342, 146], "900 K": [769, 571, 372, 174]}, "c": {"300 K": [612, 414, 218, 68], "600 K": [729, 532, 338, 188], "900 K": [826, 628, 433, 258]}}, "conductivity_over_relaxation_time_1e18_per_ohm_m_s": {"300 K": [0.01, 0.1, 1.0, 9.5], "600 K": [0.0093, 0.093, 0.92, 8.7], "900 K": [0.0083, 0.083, 0.82, 7.7]}, "conductivity_over_relaxation_time_by_axis_1e18_per_ohm_m_s": {"a": {"300 K": [0.015, 0.15, 1.5, 14], "600 K": [0.014, 0.14, 1.4, 13], "900 K": [0.012, 0.12, 1.2, 12]}, "c": {"300 K": [0.00029, 0.0029, 0.026, 0.14], "600 K": [0.00019, 0.0019, 0.018, 0.15], "900 K": [0.00019, 0.0019, 0.019, 0.19]}}, "fermi_level_below_the_valence_band_top_eV": {"300 K": [-0.14, -0.08, -0.02, 0.08], "600 K": [-0.33, -0.21, -0.09, 0.06], "900 K": [-0.54, -0.36, -0.18, 0.02]}, "conductivity_mass_in_electron_masses": {"300 K": [2.8, 2.8, 2.8, 3.0], "600 K": [3.0, 3.0, 3.0, 3.2], "900 K": [3.4, 3.4, 3.4, 3.6]}, "seebeck_mass_in_electron_masses": {"300 K": [4.2, 4.2, 4.1, 3.3], "600 K": [3.3, 3.3, 3.3, 2.9], "900 K": [2.8, 2.8, 2.8, 2.6]}, "highest_power_factor_over_relaxation_time_1e10_W_per_m_K2_s": {"300 K": 11, "600 K": 19, "900 K": 24}, "doping_at_that_power_factor_per_cm3": {"300 K": 4e+20, "600 K": 7e+20, "900 K": 9e+20}, "seebeck_coefficient_at_that_power_factor_microvolt_per_K": {"300 K": 169, "600 K": 175, "900 K": 184}, "gap_of_these_bands_eV": 5.33}, "structure": {"origin_choice": 2, "cell": {"a": 6.643, "c": 5.139}, "sites": [["Na", "4d", 0, 0, 0], ["Ti", "2c", 0.25, 0.25, 0.4272], ["Ge", "2b", 0.75, 0.25, 0.5], ["O", "2c", 0.25, 0.25, 0.7591], ["O", "8i", 0.25, 0.534, 0.3047]], "relaxed_in": "r²SCAN", "starting_structure": "a measured one from the Crystallography Open Database"}, "ground_state": {"method": "r²SCAN", "program": "dft", "energy_above_hull_meV_per_atom": 0, "magnetic_order": "none"}, "notes_on_the_results": {"notes": ["The bands are r²SCAN's, corrected by a fit to HSE06's own levels at 37 k-points. Near the edges the fit misses a point that is left out of it by about 2 meV, on average.", "The bands have a gap of 5.33 eV, against a gap of 3.86 eV in r²SCAN with spin–orbit coupling.", "Within 0.3 eV of their top, the valence bands have maxima at Z (one valley). Valleys with a barrier of under 15 meV between them count as one.", "The values without an axis are for grains of all orientations side by side. It can conduct under 5% as well along c as it does at best, so the coefficient there is of little use."]}, "run_times": {"this_property": ["r²SCAN+SOC single point with band energies, 4 runs (18 atoms, 48 k-points): from 9 s (bands at 7 k-points) to 34 s (bands at 95 k-points) on 16 vCPUs (AMD EPYC), summing to 70 s.", "Gaussian-process model of a hybrid's correction to the bands, 3 runs: 1 to 2 s each on 4 vCPUs (AMD EPYC), summing to 5 s.", "HSE06+SOC single point with band energies, 2 runs (18 atoms, 16 k-points, light settings): 1.9 min (bands at 12 k-points) and 2.1 min (bands at 18 k-points) on 16 vCPUs (AMD EPYC).", "BoltzTraP2, band interpolation and Boltzmann transport (18 atoms, 17 bands, 84 irreducible k-points): 5 s on 4 vCPUs (AMD EPYC).", "BoltzTraP2, band interpolation and search for valleys (18 atoms, 17 bands, 84 irreducible k-points): 2 s on 4 vCPUs (AMD EPYC).", "Together these used 83 vCPU-minutes."]}}